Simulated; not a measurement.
{"formula": "Ag5Br2Cl5", "space_group": "P-1", "property": "band gap", "method": {"name": "HSE06, without phonons or spin–orbit coupling", "program": "dft", "known_error": "In our tests HSE06 closed several narrow gaps, of up to 0.3 eV, and an optical one of 0.75 eV. A zero can also be false where the real crystal has a lower symmetry."}, "notes": ["The calculation keeps the crystal's symmetry, so it could miss a gap that needs orbitals or charges to order, or atoms to pair."], "caution": "The crystal's structure or ground state is in some doubt; see the notes after the results.", "values": {"band_gap_eV": 0.0}, "structure": {"cell": {"a": 3.857, "b": 6.427, "c": 11.709, "alpha": 72.62, "beta": 79.2, "gamma": 80.08}, "sites": [["Ag", "1a", 0, 0, 0], ["Ag", "2i", 0.2009, 0.3987, 0.1765], ["Ag", "2i", 0.3179, 0.2349, 0.5707], ["Br", "2i", 0.1909, 0.9455, 0.7832], ["Cl", "1b", 0, 0, 0.5], ["Cl", "2i", 0.359, 0.5124, 0.3614], ["Cl", "2i", 0.3435, 0.3192, 0.9423]], "relaxed_in": "r²SCAN+rVV10", "starting_structure": "a calculated one from the Alexandria database"}, "ground_state": {"method": "r²SCAN+rVV10", "program": "dft", "energy_above_hull_meV_per_atom": 10, "band_gap_eV": 0.0, "magnetic_order": "none"}, "notes_on_the_results": {"notes": ["The remaining notes are on the crystal's structure and ground state.", "The crystal's relaxation moved far from the starting structure.", "By the formula's charges, there are holes on its Ag or its anions, which r²SCAN+rVV10 may spread too far. So the real crystal may have moments or a gap, as most other salts with such holes do in our calculations."]}, "run_times": {"this_property": ["HSE06 single point with band energies (12 atoms, 64 k-points, bands at 8 k-points): 36 s on 32 vCPUs (Intel Xeon).", "HSE06 single point (12 atoms, 64 k-points): 32 s on 32 vCPUs (Intel Xeon).", "Together these used 36 vCPU-minutes."]}}